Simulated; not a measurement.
{"formula": "Rb3AgMo2O8", "space_group": "P-3m1", "property": "spin–orbit splittings at the band edges", "method": {"name": "r²SCAN with spin–orbit coupling", "program": "dft", "known_error": "In our tests on 11 semiconductors with no atom heavier than tellurium, r²SCAN's split-off energies were typically 5% under the measured ones (in Carrier and Wei, arXiv:cond-mat/0403409), while its gaps are usually too narrow, and its spin splittings have had only one test against measurement (Sakano et al., arXiv:1205.3005)."}, "notes": ["The bands, and so the gap, were made self-consistent with spin–orbit coupling, with no atom moved.", "The crystal has an inversion, which with time reversal keeps every level twofold, so no band's spins are split.", "The remaining notes are on the crystal's structure and ground state.", "r²SCAN puts Cu's and Ag's filled d levels too high, so such a compound's gap is typically 0.8 to 1.5 eV too narrow, and can close."], "values": {"r²SCAN_gap_without_the_coupling_eV": 3.74, "r²SCAN_gap_with_the_coupling_eV": 3.66, "valence_top_at": "A", "conduction_bottom_at": "M", "valence_spin_splitting_meV": 0, "valence_spin_splitting_coefficient_α_eV_Å": 0, "conduction_spin_splitting_meV": 0, "conduction_spin_splitting_coefficient_α_eV_Å": 0}, "structure": {"cell": {"a": 6.124, "c": 7.934}, "sites": [["Rb", "1a", 0, 0, 0], ["Rb", "2d", "1/3", "2/3", 0.3469], ["Ag", "1b", 0, 0, 0.5], ["Mo", "2d", "1/3", "2/3", 0.7836], ["O", "2d", "1/3", "2/3", 0.0046], ["O", "6i", 0.1772, 0.8228, 0.7023]], "relaxed_in": "r²SCAN", "starting_structure": "a calculated one from the Alexandria database"}, "ground_state": {"method": "r²SCAN", "program": "dft", "energy_above_hull_meV_per_atom": 2, "magnetic_order": "none"}, "notes_on_the_results": {"notes": ["Without the coupling, neither edge is a threefold level that lies clear of the other bands, so no split-off energy is given."]}, "run_times": {"this_property": ["r²SCAN+SOC single point with band energies (14 atoms, 36 k-points, with a search for the band edges over many further k-points): 9 s on 16 vCPUs (Intel Xeon)."]}}